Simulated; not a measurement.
{"formula": "Rb2CuTaSe4", "space_group": "Fddd", "property": "point defect", "of": {"defect": "Dy on Cu's site"}, "method": {"name": "HSE06 supercell at one k-point, with the atoms held where r²SCAN+rVV10 left them after a search in PBEsol, and corrected for its size, with the 4f electrons of Dy held in the core, as many as Dy³⁺ has", "program": "VASP 6.6.1, with our DFT code for the band gap and the permittivities, and pydefect 0.10.1 for the correction", "known_error": "This sort of defect wasn't checked systematically, but donors' levels deeper than 0.1 eV were 0.3 eV from measured ones on average, and anion vacancies' 0.5 eV; any level at which the 4f shell of Dy gains or loses an electron is missing, and so is any charge that needs one."}, "notes": ["Charges from +2 to −2 were calculated, in a supercell of 48 atoms whose images lie 11.0 Å apart. There, at one mean-value k-point, away from Γ, VASP relaxed 20 defect structures with PBEsol, and then, with r²SCAN+rVV10, the best at each charge that the defect held. A relaxation stops, often at its first step in the second functional, once it is predicted to gain under 4 meV more in the first or 8 meV in the second, and that gain is counted. One that runs out of steps may have up to 50 meV left. The size correction (after Kumagai and Oba) uses a static permittivity of 6.3 to 7.5 by axis.", "Each charge's spin was chosen at a k-point that splits degenerate levels, and in PBEsol unless another came close there, so a higher one may be the true one. Only the nearest neighbours are listed, so longer bonds may be left out.", "The remaining notes are on the crystal's structure and ground state.", "r²SCAN+rVV10 puts Cu's and Ag's filled d levels too high, so such a compound's gap is typically 0.6 to 1.1 eV too narrow, and can close."], "caution": "Some of these results are doubtful; see the notes after them.", "values": {"host_band_gap_eV": 2.91, "stable_charges": [2, 1, 0, -1], "transition_levels": [{"charges": "+2/+1", "above_valence_band_eV": 0.24, "below_conduction_band_eV": 2.66}, {"charges": "+1/0", "above_valence_band_eV": 1.19, "below_conduction_band_eV": 1.71}, {"charges": "0/-1", "above_valence_band_eV": 2.56, "below_conduction_band_eV": 0.35}]}, "structure": {"origin_choice": 2, "cell": {"a": 5.737, "b": 13.816, "c": 24.436}, "sites": [["Rb", "16g", 0.125, 0.125, 0.4457], ["Cu", "8a", 0.125, 0.125, 0.125], ["Ta", "8b", 0.125, 0.125, 0.625], ["Se", "32h", 0.1198, 0.2747, 0.9314]], "relaxed_in": "r²SCAN+rVV10", "starting_structure": "a measured one from the Crystallography Open Database"}, "ground_state": {"method": "r²SCAN+rVV10", "program": "our DFT code", "energy_above_hull_meV_per_atom": 0, "magnetic_order": "none"}, "notes_on_the_results": {"notes": ["VASP then ran HSE06 on five of the defect's structures and on the perfect cell, with the atoms held. Those are the states that were stable in r²SCAN or might become so, and the hybrid hasn't tested any other charge. The valence-band top is the perfect cell's highest level, moved by r²SCAN's step from its k-point to the true top, and the gap of 2.9 eV is HSE06's by our DFT code. These values leave out spin–orbit coupling, which narrows the ground state's gap by 0.04 eV.", "As the Fermi level rises through the gap, the defect's charge goes from +2 to +1, then 0, then −1. (+2/+1) lies 0.24 eV above the valence-band top and 2.66 eV below the conduction-band bottom. (+1/0) lies 1.19 eV above the valence-band top and 1.71 eV below the conduction-band bottom. (0/−1) lies 2.56 eV above the valence-band top and 0.35 eV below the conduction-band bottom.", "Counting from the valence-band top, the study from r²SCAN+rVV10's energies, in the same gap, has (+2/+1) at 0.17 eV; (+1/0) at 1.21 eV; (0/−1) at 2.47 eV.", "At a charge of +2, it has 4 Se at 2.63 to 2.75 Å and 1 Ta at 3.16 Å, where Cu had 4 Se at 2.44 Å and 2 Ta at 2.87 Å (of which 1 Ta is now 3.29 Å away), and lies 0.7 Å off the site. At a charge of +1, with one unpaired electron and 93% of the atoms' spin on one Dy and two Ta, it has 4 Se at 2.68 Å and 2 Ta at 3.10 Å, where Cu had 4 Se at 2.44 Å and 2 Ta at 2.87 Å. At a charge of 0, with two unpaired electrons and 92% of the atoms' spin on two Ta and one Dy, it has 4 Se at 2.68 Å and 2 Ta at 3.09 Å, where Cu had 4 Se at 2.44 Å and 2 Ta at 2.87 Å. At a charge of −1, with one unpaired electron and 89% of the atoms' spin on two Ta and one Dy, it has 4 Se at 2.69 Å and 2 Ta at 3.03 Å, where Cu had 4 Se at 2.44 Å and 2 Ta at 2.87 Å.", "The 4f electrons of Dy are held in the core, so any band edge, level or trapping that they would bring is left out. That near the valence-band top, and at so high a charge, (+2/+1) may not lie in the gap at all, given the error of the correction for the cell's size.", "In r²SCAN another spin lay about as low at a charge of 0. The hybrid wasn't run with that spin, so such a charge may be more stable than it seems here.", "HSE06 often makes so wide a gap too narrow, by a few tenths of an eV or, in the widest, by over 2 eV, so levels may lie further from one edge or both than is given, and one just inside the true gap may be missed."]}, "run_times": {"this_property": ["Our DFT code, r²SCAN single point, 2 runs (16 atoms): 17 s (20 k-points) and 29 s (80 k-points) on 4 vCPUs (AMD EPYC).", "Our DFT code, r²SCAN single point with band energies, 2 runs (16 atoms, 20 k-points): 12 s (bands at 27 k-points) and 17 s (bands at 64 k-points) on 16 vCPUs (AMD EPYC).", "Our DFT code, HSE06 single point with band energies (16 atoms, 24 k-points, bands at 4 k-points): 3.4 min on 16 vCPUs (Intel Xeon).", "Our DFT code, r²SCAN single point with band energies (16 atoms, 75 k-points, bands at 4 k-points): 32 s on 4 vCPUs (Intel Xeon).", "Our DFT code, r²SCAN DFPT Γ-point phonons, permittivity and Born charges with their ground state (16 atoms, 40 k-points, further k-points of its own for the field's response): 76 s on 16 vCPUs (Intel Xeon).", "pydefect, finite-size charge corrections, 22 runs: 2 to 3 s each on 4 vCPUs (AMD EPYC), summing to 59 s.", "Its runs, timed or not, include those on the perfect crystal, and the semilocal search for the defect's structures."]}}